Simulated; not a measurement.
{"formula": "TlAgSe2", "space_group": "P6_3/mcm", "property": "relaxed structure and ground state", "method": {"name": "optB88-vdW", "program": "VASP 6.6.1", "in_general": "The crystal is relaxed with density functional theory in VASP, a plane-wave PAW code, using optB88-vdW, a nonlocal van der Waals functional, with spin. DFT starts from a learned potential's guess (PET-MAD or PET-OMat) where that lies near the starting structure, and from the starting structure too where the guess goes far. A few collinear magnetic orders are tried wherever a moment survives, and the relaxation keeps the starting symmetry unless such an order lowers it. All this is at 0 K, for perfectly ordered crystals, without zero-point energy, spin–orbit coupling or a Hubbard U. VASP gives the energies, forces and stresses, and our own optimiser moves the atoms and the cell, with the stress corrected for the finite cutoff."}, "caution": "Some of these results are doubtful; see the notes after them.", "values": {"volume_Å3_per_atom": 29.02, "density_g_per_cm3": 6.73, "formation_energy_eV_per_atom": 0.09, "band_gap_eV": 0.0, "magnetic_order": "none"}, "structure": {"cell": {"a": 10.293, "c": 7.59}, "sites": [["Tl", "2a", 0, 0, 0.25], ["Tl", "4c", "1/3", "2/3", 0.25], ["Ag", "6g", 0.288, 0, 0.25], ["Se", "12i", 0.2002, 0.4004, 0]], "relaxed_in": "optB88-vdW", "starting_structure": "a measured one from the Crystallography Open Database", "before_relaxation": {"space_group": "P-31m", "cell": {"a": 9.7, "c": 8.25}, "sites": [["Tl", "2e", 0, 0, 0.242], ["Tl", "4h", "1/3", "2/3", 0.242], ["Ag", "6k", 0.35, 0, 0.242], ["Se", "6i", 0.142, 0.858, 0], ["Se", "6j", 0.142, 0.858, 0.5]]}}, "measured": ["The calculation began from the structure of COD 1509541 (Kristallografiya 10 199 1965)."], "notes_on_the_results": {"notes": ["Relaxed TlAgSe₂: space group P6_3/mcm, 24 atoms in the primitive cell, 29.02 Å³ per atom, 6.73 g/cm³", "The crystal began in space group P-31m with 24 atoms in the primitive cell, and ended within 0.03 Å of this higher symmetry.", "Neighbours: Tl1 has 3 Ag at 2.96 Å and 2 Tl at 3.80 Å. Tl2 has 6 Se at 3.04 Å and 3 Ag at 3.69 Å [TlSe₆ trigonal prism]. Ag has 4 Se at 2.61 Å and 3 Tl (1 at 2.96 and 2 at 3.69 Å) [AgSe₄, flat, with angles of 86, 93 and 174°]. Se has 2 Ag at 2.61 Å (135° apart) and 2 Tl at 3.04 Å.", "DFT ends in this structure both from the starting structure and from a learned potential's guess.", "Formation energy: 0.090 eV per atom, from hcp Tl (space group P6_3/mmc), fcc Ag (space group Fm-3m) and trigonal Se (space group P3_121).", "Magnetism: no moments. No lower state came from starting with parallel spins.", "Band gap (optB88-vdW): none, so it is a metal. The density of states at the Fermi level, averaged over about 0.1 eV, is 0.70 per eV per atom."], "on_the_method": {"caveats": ["This structure dates from 1965 and is probably wrong: it has flat rings of six Se, and most of its Tl has no bond to Se."]}}, "run_times": {"this_calculation": ["The learned potential PET-MAD, first guess at the structure, which DFT may not use (24 atoms): 13 s on 4 vCPUs (AMD EPYC).", "VASP, optB88-vdW single point, 4 runs (24 atoms, light settings): from 1.8 min (12 k-points, spin-polarised) to 5.9 min (45 k-points, spin-polarised) on 32 vCPUs (AMD EPYC), summing to 12 min.", "The learned potential PET-OMat, finite-difference Hessian to precondition DFT's relaxation, 4 runs (24 atoms): 8 to 11 s each on 4 vCPUs (AMD EPYC), summing to 39 s.", "VASP, optB88-vdW relaxation, 4 runs (24 atoms): from 6.4 min (12 k-points, 6 steps) to 28 min (12 k-points, 21 steps) on 32 vCPUs (AMD EPYC), summing to 72 min.", "VASP, optB88-vdW single point with band energies (24 atoms, 81 k-points, bands at 44 k-points): 8.4 min on 32 vCPUs (AMD EPYC).", "Together these used 49 vCPU-hours."]}}